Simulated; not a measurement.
{"formula": "Cu2At3", "space_group": "Imm2", "property": "optical response and colour of a metal", "method": {"name": "r²SCAN+rVV10", "program": "dft", "known_error": "In our tests on 21 metals, its reflectance near 633 nm missed the measured one by 4 percentage points in the median, but by 19 to 28 in copper, TiN and AuAl₂, and in an earlier test by 38 in VN."}, "notes": ["The spectrum is that of independent particles, without local fields or spin–orbit coupling. The free electrons' damping isn't calculated, but taken as 0.1 eV. The transitions between bands are smeared by 0.1 eV, and their lifetimes, which would smooth peaks and dips, are left out.", "A reflectance is a flat surface's at normal incidence, and the colour is that of its mirror reflection in daylight. They and ε are means over polarisations. The film is free-standing and has that mean ε, and the sunlight is AM1.5G. The sphere is far smaller than the wavelength, and a value for a range is a mean over photon energy. The dip is the lowest clear local minimum from 390 to 750 nm, and its place is only rough.", "r²SCAN+rVV10 puts the filled d bands of Cu too high, so any transitions from them begin too low, in a true metal by some tenths of an eV.", "The lowest plasmon is taken as the first energy at which ε₁ rises through zero with an ε₂ under 2, or under 5 if that zero is sharp. The strongest peak of energy loss can lie far higher.", "The remaining notes are on the crystal's structure and ground state.", "Nearly all the compounds of At from which the hull is built are copies of like elements' compounds, so a missing competing phase is likelier than usual.", "Spin–orbit coupling, left out unless a result names it, is strong in At. In our r²SCAN tests it raised four astatides' formation energies by 0.2 eV per At atom, lowered KAtF₄'s by as much, and narrowed the astatides' gaps by up to 0.9 eV."], "caution": "The crystal's structure or ground state is in some doubt; see the notes after the results.", "values": {"unscreened_plasma_energy_of_free_electrons_eV": 2.76, "least_unscreened_plasma_energy_over_polarisations_eV": 2.69, "polarisation_of_plasmon_and_onset": "none, as they are those of the mean ε", "lowest_plasmon_eV": 1.47, "interband_onset_eV": null, "width_of_clear_window_above_plasmon_eV": 1.83, "reflectance_percent": {"450 nm": 15, "550 nm": 9, "633 nm": 8, "650 nm": 8}, "permittivity_at_633_nm": {"ε1": 2.9, "ε2": 0.99}, "dip_in_reflectance": {"wavelength_nm": 740, "reflectance_percent": 3}, "interband_ε2": {"0.5 eV": 19, "0.75 eV": 6.8, "1 eV": 1.9, "1.25 eV": 0.92, "1.5 eV": 0.7, "2 eV": 0.91, "3 eV": 0.55, "5 eV": 8.4}, "colour_CIELAB": {"L*": 37, "a*": 2, "b*": -15, "C*": 15}, "sunlight_absorbed_by_an_opaque_piece_percent": 69, "daylight_through_a_10_nm_film_percent": 92, "width_of_hyperbolic_range_eV": 0.0, "absorption_of_a_small_sphere_in_water_um2_per_um3": {"400 to 700 nm": 2.8, "700 to 1350 nm": 24}, "mean_interband_ε2_from_800_to_2500_nm": 4.7}, "structure": {"cell": {"a": 4.197, "b": 12.74, "c": 6.08}, "sites": [["Cu", "4d", 0, 0.1636, 0], ["At", "2a", 0, 0, 0.2602], ["At", "4d", 0, 0.3409, 0.2304]], "relaxed_in": "r²SCAN+rVV10", "starting_structure": "a guess, made by putting other elements into another crystal's structure, with its cell estimated from like compounds, by learned potentials and a fit to DFT's volumes"}, "ground_state": {"method": "r²SCAN+rVV10", "program": "dft", "energy_above_hull_meV_per_atom": 5, "magnetic_order": "none"}, "notes_on_the_results": {"notes": ["The free electrons' plasma energy is 2.76 eV (2.8 along a, 2.7 along b and 2.7 along c). With the transitions between bands, the lowest plasmon lies at 1.47 eV, where the mean ε₁ rises through zero and ε₂, with the free electrons' part, is 1.0. By axis, the lowest plasmons are: 1.55 eV along a, 1.41 eV along b and 1.46 eV along c.", "Up to 8 eV, the mean ε₂ of the transitions between bands has local peaks of 0.91 at 2.0 eV, 8.4 at 5.1 eV and 8.7 at 6.8 eV. It is already over 1 at 0.3 eV, the lowest energy that is looked at, so no onset is given. But it falls under 1 higher up. Counting only energies below 5 eV, it stays there longest from 1.13 eV, and that stretch ends at 3.30 eV. It stays under 1 from the plasmon up to 3.30 eV, which is a clear window of 1.83 eV.", "Between 0.5 and 5 eV, a small sphere of it in water absorbs with its most prominent peak at 1.17 eV, where its cross-section for each volume is 89 μm² per μm³ and ε is −3.7 + 1.1i for the polarisation that absorbs most. The sphere's plasmon needs ε₁ near −3.5 and a small ε₂.", "From 7.15 eV to 7.33 eV, ε₁ is negative for one polarisation and positive for another, and that is the widest of several such stretches. But to count as hyperbolic it has to be larger in size than ε₂ in both, and no such range is 0.05 eV wide. Within that stretch it comes nearest at 7.22 eV, where ε is 0.53 + 8.9i along a, −0.52 + 8.6i along b and 0.36 + 8.1i along c.", "The remaining notes are on the crystal's structure and ground state.", "An estimate puts this formula's other structure higher. It rests on a stored DFT result in the DFT code's r²SCAN, shifted by a fit to the scale of the DFT code's r²SCAN+rVV10. Only the shift depends on a structure that a learned potential relaxed.", "Spin–orbit coupling takes the ground state's density of states at the Fermi level from 0.73 to 0.50 per eV per atom. So large a change may come from a sharp peak, and is then unreliable."]}, "run_times": {"this_property": ["r²SCAN+rVV10 single point with independent-particle optics (5 atoms, 432 k-points, 44 empty bands, k·p interpolation between the k-points): 13 min on 4 vCPUs (Intel Xeon)."]}}